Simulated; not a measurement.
{"formula": "ScAg8Al4", "space_group": "I4/mmm", "property": "plasma frequency and Fermi velocity", "method": {"name": "r²SCAN", "program": "The DFT code and BoltzTraP2 26.3.1", "known_error": "In our tests on 28 metals, its plasma frequencies missed the measured ones by 13% in the median and were mostly too high, most of all in the magnets Fe and FeSn, at 1.7 and 2.6 times the measured."}, "notes": ["BoltzTraP2 interpolated the bands from 1503 irreducible k-points. The sums over the Fermi surface are at 300 K, without spin–orbit coupling. The plasma frequency is Drude's, unscreened. All electrons are taken to have one mean free path λ, which isn't calculated. Correlations that make electrons heavier are left out."], "structure": {"cell": {"a": 9.147, "c": 5.344}, "sites": [["Sc", "2a", 0, 0, 0], ["Ag", "8i", 0.3403, 0, 0], ["Ag", "8j", 0.2842, 0.5, 0], ["Al", "8f", 0.25, 0.25, 0.25]], "relaxed_in": "r²SCAN", "starting_structure": "a calculated one from the Alexandria database"}, "values": {"plasma_frequency_eV": 4.5, "rms_fermi_velocity_1e5_m_per_s": 6.14, "resistivity_times_mean_free_path_1e-16_ohm_m2": 15.8, "lowest_plasma_frequency_eV": 4.44, "highest_plasma_frequency_eV": 4.61, "resistivity_times_mean_free_path_along_best_axis_1e-16_ohm_m2": 14.9, "resistivity_times_mean_free_path_along_worst_axis_1e-16_ohm_m2": 16.3}, "ground_state": {"method": "r²SCAN", "program": "dft", "energy_above_hull_meV_per_atom": 27, "magnetic_order": "none"}, "notes_on_the_results": {"notes": ["The plasma frequency is 4.44 eV in the ab plane and 4.61 along c, with a root mean square of 4.50. On their own k-mesh, these sums have 0.35 states per eV and atom at the Fermi level.", "The resistivity times λ is 16.3 × 10⁻¹⁶ Ω m² in the ab plane and 14.9 along c, with a harmonic mean of 15.8."]}, "run_times": {"this_property": ["r²SCAN single point with band energies (13 atoms, 180 k-points, bands at 42 k-points): 19 s on 4 vCPUs (AMD EPYC).", "r²SCAN single point with band energies, 9 runs (13 atoms, 180 k-points): from 11 s (bands at 110 k-points) to 32 s (bands at 751 k-points) on 16 vCPUs (AMD EPYC), summing to 3.5 min.", "BoltzTraP2, band interpolation and Boltzmann transport, 5 runs (13 atoms, 7 bands): from 5 s (42 irreducible k-points) to 23 s (1,503 irreducible k-points) on 4 vCPUs (AMD EPYC), summing to 56 s.", "Together these used 62 vCPU-minutes."]}}